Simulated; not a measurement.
{"title": "GeH₃(g) + H* → GeH₄(g), at a surface Si atom on H-covered Si(001)-2×1", "sort": "abstraction by a radical", "process": "epitaxy on Si from the vapour, or its doping, pretreatment or contamination", "equation": "GeH₃(g) + H* → GeH₄(g)", "surface": "H-covered Si(001)-2×1: rows of dimers, eight to a cell. Each dangling bond bears H. The site is a surface Si atom. In the equation, * marks a group on the surface.", "molecules": ["the germyl radical"], "series": [{"series": "abstraction by a radical, as the reaction changes (crystal: Si; face: (001)-2×1; cover of the other sites: H; at a surface Si atom)", "what_changes": "the reaction", "here": "GeH₃(g) + H* → GeH₄(g)"}, {"series": "abstraction by a radical, as the crystal changes (reaction: GeH₃(g) + H* → GeH₄(g); face: (001)-2×1; cover of the other sites: H)", "what_changes": "the crystal", "here": "Si, at a surface Si atom"}, {"series": "abstraction by a radical, as the face changes (reaction: GeH₃(g) + H* → GeH₄(g); crystal: Si; cover of the other sites: H; at a surface Si atom)", "what_changes": "the face", "here": "(001)-2×1"}, {"series": "abstraction by a radical, as the site's atoms change (reaction: GeH₃(g) + H* → GeH₄(g); crystal: Si; face: (001)-2×1; cover of the other sites: H)", "what_changes": "the site's atoms", "here": "at a surface Si atom"}], "method": {"slab": "The slab has 7 atomic layers, and was built at the bulk's r²SCAN+rVV10 lattice constants. Its lowest two layers are held, as is the underside's ending of H. The top's reconstruction and cover were chosen, and weren't tested against others. For this record DFT relaxed all but the 64 held atoms of the slab's 160 (Si₁₁₂H₄₈), in a periodic cell of 15.37 by 15.37 Å at 90° (2.36 nm²) that is 25 Å high. Any DFT that went into making the slab beforehand, as for its lattice constants, was done in our DFT code, another plane-wave PAW code.", "dft": "Plane-wave PAW DFT in VASP 6.6.1, with a cutoff of 500 eV, the single k-point (0.25, 0.25), Gaussian smearing of 0.02 eV and a dipole correction. Each gas is one molecule in a box, at the same cutoff. The PAW datasets are VASP's Ge_d, H_GW and Si, whose projectors are applied in real space on slabs. Structures were converged on r²SCAN+rVV10's own forces, to 0.03 eV/Å unless a doubt says otherwise, by our optimiser, in which a learned potential only chooses the next point. Each energy is then a single point from a fresh start, with its total moment held at a whole number. Where a closed shell on a slab had orbitals that polarise easily, or a narrow gap, a start with opposed moments was tried too, and a triplet if that won, if the gap was narrow or, in r²SCAN+rVV10, if one atom had filled and empty levels close together. A molecule with a small gap was tried at other total moments. Other methods began from r²SCAN+rVV10's moments, and on a slab kept an open shell's total. The lowest state is given, and that search can miss a lower one. The values in HSE06-D3(BJ), rev-vdW-DF2 and RPBE are such single points on r²SCAN+rVV10's structures, and not those methods' own minima or saddles. RPBE has no dispersion term, so can put a state that dispersion binds, as it does a large adsorbed molecule, far too high. Short launches in RPBE start each run, seed its spins, and print the charges of r²SCAN+rVV10's orbitals, which they then hold still. Their energies and forces, of which VASP can warn, aren't used.", "search": "Paths were searched with the potential PET-MAD (PET-MAD-S 1.6, learned from r²SCAN without spin), with D3(BJ) added. From 1 choice of reacting atoms it relaxed 80 poses with the bonds half made, tried to climb from 14 of them to saddles, and drove the bonds from 10 other starts, and found 10 paths, repeats included. One of the lowest paths was then tried in DFT. Each saddle has a negative curvature in DFT, and was followed down on both sides. A lower path, or another reaction altogether, may exist. Any barrier between the gas and the path's start wasn't searched for in DFT.", "clusters": "A value “on a cluster” is the slab's in HSE06-D3(BJ), plus the named method's less HSE06-D3(BJ)'s on H13GeSi4, which is cut from each structure around the reacting atoms, with H on its 8 cut bonds. A gas is its own cluster. Those runs are PySCF's, all-electron and scalar-relativistic (X2C), with density fitting and no counterpoise correction. The functionals are in x2c-TZVPPall with added diffuse functions, and the VV10 and rVV10 terms are evaluated on densities that were converged without them. CCSD(T) is on restricted Hartree–Fock orbitals in x2c-TZVPPall, with a frozen core, and without the empty natural orbitals that MP2 and HSE06 hardly fill. MP2 adds those orbitals and the step to x2c-QZVPPall with diffuse functions, without extrapolating. Whatever the cluster leaves out, such as most of a molecule's binding by dispersion, stays the hybrid's. As a test of the cut, the change from r²SCAN+rVV10 to HSE06-D3(BJ) in the reaction energy differs by 0.07 eV between cluster and slab, or 31% of that value. In six other cases, ωB97M-V's values on a cluster lay a mean 0.07 eV (6%) from its values on the whole slab in our DFT code, mostly binding more, and 0.19 eV (25%) for one adsorption.", "zero_point_terms": "They are harmonic, from the vibrations of 10 atoms at and around the reacting bonds, with all the others held. Each is for r²SCAN+rVV10's own states, and needn't suit a method whose value is between others. DFT's are from central differences of 0.03 Å, which soften the turning of an X–H, so that a free H₂'s or HF's reads up to about 200i cm⁻¹. "}, "known_errors": ["This sort of step missed our check against measurements. Most of that error is diamond's, as silicon has almost no barrier. These checks, and any counts of repeated searches, are from calculations in our DFT code, another code. On our DFT code's structures for 81 cases, VASP's barriers and energies differed from that code's by a mean 0.016 eV in r²SCAN+rVV10 (1.4% of their mean size), by 0.009 eV or less in HSE06-D3(BJ) and RPBE (under 1%), and by 0.031 eV in rev-vdW-DF2 (3%). In the 38 quickest of 64 cases that were repeated whole, r²SCAN+rVV10's values differed by a median 0.013 eV (1%). But three of those searches ended with another path or site, and had values up to fourfold, or 1.5 eV, apart.", "In 94 random steps of this kind, a second search with two to four times the tries found a path more than 0.1 eV lower, or one with no barrier, in 6, where barriers averaged 1.0 eV. Six slower ones hadn't ended, and neither search can find a mechanism that wasn't among its routes.", "In our DFT code, a finer k-mesh moved barriers and reaction energies by under 0.01 eV on average (under 1%), and by 0.17 eV at most.", "Energies are electronic ones, extrapolated to no smearing, with no zero-point, thermal or entropy terms and no spin–orbit coupling. They hold for this slab and coverage, and the slab's size wasn't varied for this case."], "doubts": ["Some of these results are doubtful; see the notes after them."], "reacting_bonds": {"site_and_mechanism": "the radical bonds to the H atom", "bonds_to_form": ["Ge161–H159"], "bonds_to_break": ["Si11–H159"]}, "outcome": "One saddle was found on the path. The path's largest rise is from the path's end to the products apart.", "values": [{"quantity": "barrier", "definition": "The energy of the saddle less that of intermediate 1.", "eV": {"r²SCAN+rVV10": 0.07, "CCSD(T) on a cluster": 0.23, "HSE06-D3(BJ)": 0.1, "rev-vdW-DF2": 0.02, "RPBE": -0.04, "ωB97M-V on a cluster": 0.23}, "agreement": "The slab's 3 methods with dispersion span 0.08 eV. RPBE, without dispersion, has the opposite sign to r²SCAN+rVV10.", "zero_point_term_to_add_eV": {"r²SCAN+rVV10": -0.06}}, {"quantity": "saddle's energy from the gas", "definition": "The energy of the saddle less that of the reactants apart. It's negative where the saddle lies below the gas's level.", "eV": {"r²SCAN+rVV10": -0.16, "CCSD(T) on a cluster": -0.07, "HSE06-D3(BJ)": -0.25, "rev-vdW-DF2": -0.23, "RPBE": 0.14, "ωB97M-V on a cluster": -0.09}, "agreement": "The slab's 3 methods with dispersion agree on the sign, and span 0.09 eV, or 56% of r²SCAN+rVV10's value. RPBE, without dispersion, has the opposite sign to r²SCAN+rVV10.", "zero_point_term_to_add_eV": {"r²SCAN+rVV10": -0.03}}, {"quantity": "reverse barrier", "definition": "The energy of the saddle less that of the path's end.", "eV": {"r²SCAN+rVV10": 0.23, "CCSD(T) on a cluster": 0.38, "HSE06-D3(BJ)": 0.29, "rev-vdW-DF2": 0.23, "RPBE": 0.32, "ωB97M-V on a cluster": 0.31}, "agreement": "The slab's 3 methods with dispersion span 0.06 eV, or 26% of r²SCAN+rVV10's value.", "zero_point_term_to_add_eV": {"r²SCAN+rVV10": -0.08}}, {"quantity": "largest rise", "definition": "Each method's own largest rise from one state to a later one, between the reactants and the products, among the states that it calculated. In r²SCAN+rVV10 it's from the path's end to the products apart.", "eV": {"r²SCAN+rVV10": 0.16, "CCSD(T) on a cluster": 0.23, "HSE06-D3(BJ)": 0.26, "rev-vdW-DF2": 0.19, "RPBE": 0.18, "ωB97M-V on a cluster": 0.23}, "agreement": "The slab's 3 methods with dispersion span 0.10 eV, or 62% of r²SCAN+rVV10's value.", "zero_point_term_to_add_eV": {"r²SCAN+rVV10": 0.0}}, {"quantity": "adsorption energy", "definition": "The energy of intermediate 1 less that of the reactants apart. It's negative where the gas binds, before it reacts. Only places near the reacting sites were searched.", "eV": {"r²SCAN+rVV10": -0.23, "CCSD(T) on a cluster": -0.31, "HSE06-D3(BJ)": -0.35, "rev-vdW-DF2": -0.25, "RPBE": 0.18, "ωB97M-V on a cluster": -0.32}, "agreement": "The slab's 3 methods with dispersion agree on the sign, and span 0.12 eV, or 52% of r²SCAN+rVV10's value. RPBE, without dispersion, has the opposite sign to r²SCAN+rVV10.", "zero_point_term_to_add_eV": {"r²SCAN+rVV10": 0.03}}, {"quantity": "reaction energy", "definition": "The energy of the products apart less that of the reactants apart. It's negative where the step releases energy. The surface after was relaxed from this path's end, and may not be in its lowest form.", "eV": {"r²SCAN+rVV10": -0.24, "CCSD(T) on a cluster": -0.26, "HSE06-D3(BJ)": -0.28, "rev-vdW-DF2": -0.27, "RPBE": -0.25, "ωB97M-V on a cluster": -0.18}, "agreement": "The slab's 3 methods with dispersion agree on the sign, and span 0.04 eV, or 17% of r²SCAN+rVV10's value. RPBE, without dispersion, has the same sign as r²SCAN+rVV10.", "zero_point_term_to_add_eV": {"r²SCAN+rVV10": 0.05}}, {"quantity": "reaction energy before anything leaves", "definition": "The energy of the path's end less that of the reactants apart.", "eV": {"r²SCAN+rVV10": -0.39, "CCSD(T) on a cluster": -0.45, "HSE06-D3(BJ)": -0.54, "rev-vdW-DF2": -0.46, "RPBE": -0.17, "ωB97M-V on a cluster": -0.4}, "agreement": "The slab's 3 methods with dispersion agree on the sign, and span 0.15 eV, or 38% of r²SCAN+rVV10's value. RPBE, without dispersion, has the same sign as r²SCAN+rVV10.", "zero_point_term_to_add_eV": {"r²SCAN+rVV10": 0.05}}, {"quantity": "desorption energy of what leaves", "definition": "The energy of the products apart less that of the path's end. It includes the surface's relaxation afterwards, and no barrier to it was searched for.", "eV": {"r²SCAN+rVV10": 0.16, "CCSD(T) on a cluster": 0.19, "HSE06-D3(BJ)": 0.26, "rev-vdW-DF2": 0.19, "RPBE": -0.08, "ωB97M-V on a cluster": 0.21}, "agreement": "The slab's 3 methods with dispersion agree on the sign, and span 0.10 eV, or 62% of r²SCAN+rVV10's value. RPBE, without dispersion, has the opposite sign to r²SCAN+rVV10.", "zero_point_term_to_add_eV": {"r²SCAN+rVV10": 0.0}}], "rate_constants": {"about": "log₁₀ of rates in s⁻¹ over one saddle at one site, by harmonic transition-state theory. Each takes its method's energies, and r²SCAN+rVV10's quantum vibrations of the atoms that the zero-point terms cover, with those under 50 cm⁻¹ raised to that. The spread is that of the methods with dispersion. It isn't the whole error, since tunnelling, other paths, anharmonic motion and the other atoms' entropy are left out. None is given where a barrier is too low for the theory, or from a molecule that the method binds by under 3kT. They haven't been checked against measurements, and aren't rates of growth or etching.", "tables": [{"of": "From the gas over the saddle. It's for a free site and an ideal gas at 1 Torr, and holds while adsorbed molecules mostly desorb again. None is given where they would mostly fill the site.", "rates": [{"celsius": 400, "log10_per_second": {"r²SCAN+rVV10": 4.4, "CCSD(T) on a cluster": 3.8, "HSE06-D3(BJ)": null, "rev-vdW-DF2": null, "RPBE": 2.1, "ωB97M-V on a cluster": 3.9}}, {"celsius": 600, "log10_per_second": {"r²SCAN+rVV10": 4.3, "CCSD(T) on a cluster": 3.8, "HSE06-D3(BJ)": null, "rev-vdW-DF2": null, "RPBE": 2.5, "ωB97M-V on a cluster": 3.9}}, {"celsius": 800, "log10_per_second": {"r²SCAN+rVV10": 4.2, "CCSD(T) on a cluster": 3.8, "HSE06-D3(BJ)": null, "rev-vdW-DF2": 4.6, "RPBE": 2.8, "ωB97M-V on a cluster": 3.9}}, {"celsius": 1000, "log10_per_second": {"r²SCAN+rVV10": 4.2, "CCSD(T) on a cluster": 3.9, "HSE06-D3(BJ)": null, "rev-vdW-DF2": 4.5, "RPBE": 3.0, "ωB97M-V on a cluster": 4.0}}]}, {"of": "From intermediate 1 over the saddle. The molecule can desorb instead, so this doesn't rank gases by how readily they react.", "rates": [{"celsius": 400, "log10_per_second": {"r²SCAN+rVV10": null, "CCSD(T) on a cluster": 11.3, "HSE06-D3(BJ)": null, "rev-vdW-DF2": null, "RPBE": null, "ωB97M-V on a cluster": 11.3}}, {"celsius": 600, "log10_per_second": {"r²SCAN+rVV10": null, "CCSD(T) on a cluster": 11.6, "HSE06-D3(BJ)": null, "rev-vdW-DF2": null, "RPBE": null, "ωB97M-V on a cluster": 11.7}}, {"celsius": 800, "log10_per_second": {"r²SCAN+rVV10": null, "CCSD(T) on a cluster": null, "HSE06-D3(BJ)": null, "rev-vdW-DF2": null, "RPBE": null, "ωB97M-V on a cluster": 11.9}}]}, {"of": "Backwards from the path's end over the saddle. The molecule can desorb instead, so this doesn't rank gases by how readily they react.", "rates": [{"celsius": 400, "log10_per_second": {"r²SCAN+rVV10": null, "CCSD(T) on a cluster": 9.3, "HSE06-D3(BJ)": 10.0, "rev-vdW-DF2": 10.4, "RPBE": null, "ωB97M-V on a cluster": 9.8}}, {"celsius": 600, "log10_per_second": {"r²SCAN+rVV10": null, "CCSD(T) on a cluster": null, "HSE06-D3(BJ)": 10.4, "rev-vdW-DF2": null, "RPBE": null, "ωB97M-V on a cluster": null}}]}]}, "notes": ["Where two minima follow each other on the path, the saddle between them wasn't located. They can differ in conformation or in bonding.", "HSE06-D3(BJ)'s exact exchange is on VASP's coarser grid (PRECFOCK = Fast). "], "states": {"about": "All of these are r²SCAN+rVV10's, unless a key names another method. An atom's number is its place in the cell, and a bonded neighbour is any atom within about 1.3 times the sum of the covalent radii, which at a saddle can be a mere contact. Energies count from the surface before the step, with any arriving gas far away. An imaginary wavenumber is from DFT's curvature along a direction that the optimiser's model gave, so its size is roughly a lower limit. Stiff vibrations are the harmonic ones above 1300 cm⁻¹, of the atoms around the reacting bonds alone. An atom's moment is that within its Voronoi cell. A slab's gap and edges are those of the whole thin slab at its k-points, surface states and underside included, so they aren't the material's own. Those points omit Γ, so they can overstate even the slab's gap, and serve only to compare states. Where a molecule has no bound empty level, its LUMO is a state of its box. The dipole is the whole cell's, and is positive where its positive end is on top. Bader's charges are left out where their basins were doubtful, and on a slab with covalent bonds between like atoms, where their signs can mislead. Hirshfeld's are on another scale, and are usually several times smaller. ", "in_order": [{"state": "the surface before the step", "is": "a minimum", "lengths_Å": {"Si11–H159": 1.49}, "stiff_vibrations_per_cm": [2153, 2159], "bonded_neighbours_Å": {"Si11": "H159 1.49, Si23 2.35, Si27 2.36, Si12 2.41", "H159": "Si11 1.49"}, "hirshfeld_charges_e": {"Si11": 0.07, "H159": -0.07}, "gap_eV": {"r²SCAN+rVV10": 1.98, "HSE06-D3(BJ)": 2.41}, "band_edges_from_the_vacuum_eV": {"r²SCAN+rVV10": {"highest_filled": -5.38, "lowest_empty": -3.4}, "HSE06-D3(BJ)": {"highest_filled": -5.62, "lowest_empty": -3.21}}, "dipole_e_Å": 0.21}, {"state": "the arriving gas", "is": "a molecule of GeH₃", "stiff_vibrations_per_cm": [2094, 2145, 2147], "bonded_neighbours_Å": {"Ge161": "H164 1.53, H163 1.53, H162 1.53"}, "hirshfeld_charges_e": {"Ge161": 0.19}, "moments_muB": {"molecule": 1.0, "Ge161": 0.68, "H162": 0.11, "H163": 0.11, "H164": 0.11}, "homo_lumo_gap_eV": {"r²SCAN+rVV10": 2.29, "HSE06-D3(BJ)": 2.73}}, {"state": "the path's start", "is": "a minimum", "energy_eV": -0.21, "lengths_Å": {"Ge161–H159": 3.07, "Si11–H159": 1.49}}, {"state": "intermediate 1", "is": "a minimum", "energy_eV": -0.23, "lengths_Å": {"Ge161–H159": 2.97, "Si11–H159": 1.49}, "stiff_vibrations_per_cm": [2062, 2114, 2125, 2139, 2156], "bonded_neighbours_Å": {"Si11": "H159 1.49, Si23 2.35, Si27 2.36, Si12 2.40", "H159": "Si11 1.49", "Ge161": "H162 1.53, H164 1.53, H163 1.53"}, "hirshfeld_charges_e": {"Si11": 0.07, "H159": -0.07, "Ge161": 0.2}, "moments_muB": {"cell": 1.0, "Ge161": 0.61}, "gap_eV": {"r²SCAN+rVV10": 1.85, "HSE06-D3(BJ)": 2.3}, "dipole_e_Å": 0.22}, {"state": "the saddle", "is": "a saddle", "energy_eV": -0.16, "lengths_Å": {"Ge161–H159": 2.09, "Si11–H159": 1.58}, "angles_deg": {"Si11–H159–Ge161": 152}, "stiff_vibrations_per_cm": [2066, 2117, 2126, 2156], "bonded_neighbours_Å": {"Si11": "H159 1.58, Si23 2.35, Si27 2.35, Si12 2.41", "H159": "Si11 1.58", "Ge161": "H164 1.53, H162 1.53, H163 1.53"}, "hirshfeld_charges_e": {"Si11": 0.06, "H159": -0.08, "Ge161": 0.21}, "moments_muB": {"cell": 1.0, "Ge161": 0.38, "H159": 0.14, "Si11": 0.13}, "gap_eV": {"r²SCAN+rVV10": 1.24, "HSE06-D3(BJ)": 1.64}, "dipole_e_Å": 0.2}, {"state": "the path's end", "is": "a minimum", "energy_eV": -0.39, "lengths_Å": {"Ge161–H159": 1.53, "Si11–H159": 2.83}, "stiff_vibrations_per_cm": [2076, 2152, 2158, 2166, 2168], "bonded_neighbours_Å": {"Si11": "Si23 2.34, Si27 2.34, Si12 2.39", "H159": "Ge161 1.53", "Ge161": "H164 1.52, H163 1.52, H162 1.52, H159 1.53"}, "hirshfeld_charges_e": {"Si11": 0.03, "H159": -0.08, "Ge161": 0.23}, "moments_muB": {"cell": 1.0, "Si11": 0.58}, "gap_eV": {"r²SCAN+rVV10": 1.19, "HSE06-D3(BJ)": 1.51}, "dipole_e_Å": 0.22}, {"state": "the surface after the step", "is": "a minimum", "stiff_vibrations_per_cm": [2159], "bonded_neighbours_Å": {"Si11": "Si27 2.34, Si23 2.34, Si12 2.40"}, "hirshfeld_charges_e": {"Si11": 0.01}, "moments_muB": {"cell": 1.0, "Si11": 0.67}, "gap_eV": {"r²SCAN+rVV10": 1.23, "HSE06-D3(BJ)": 1.57}, "band_edges_from_the_vacuum_eV": {"r²SCAN+rVV10": {"highest_filled": -5.12, "lowest_empty": -3.89}, "HSE06-D3(BJ)": {"highest_filled": -5.32, "lowest_empty": -3.75}}, "dipole_e_Å": 0.2}, {"state": "the leaving gas", "is": "a molecule of GeH₄", "lengths_Å": {"Ge161–H159": 1.52}, "stiff_vibrations_per_cm": [2156, 2172, 2172, 2174], "bonded_neighbours_Å": {"H159": "Ge161 1.52", "Ge161": "H163 1.52, H164 1.52, H159 1.52, H162 1.52"}, "hirshfeld_charges_e": {"H159": -0.06, "Ge161": 0.25}, "homo_lumo_gap_eV": {"r²SCAN+rVV10": 8.43, "HSE06-D3(BJ)": 8.66}}]}, "structures": {"about": "Positions in Å of the reacting groups and the atoms that hold them, with the vacuum along +z. The slab is periodic in its plane, so two bonded atoms may be printed a cell apart. The minima and saddles are r²SCAN+rVV10's.", "the path's start": "Si11 8.41 7.68 14.98; Si12 10.82 7.69 14.97; Si23 7.80 5.76 13.76; Si27 7.79 9.61 13.77; H159 7.90 7.66 16.38; Ge161 5.66 9.24 17.76; H162 5.73 7.77 18.17; H163 4.43 9.92 18.35; H164 6.95 9.97 18.16", "the saddle": "Si11 8.41 7.68 14.96; Si12 10.82 7.69 14.98; Si23 7.79 5.76 13.76; Si27 7.80 9.61 13.75; H159 7.74 7.75 16.39; Ge161 6.46 8.64 17.79; H162 5.48 7.91 18.70; H163 5.72 9.53 16.78; H164 7.44 9.49 18.60", "the path's end": "Si11 8.43 7.68 14.92; Si12 10.83 7.69 14.97; Si23 7.79 5.76 13.76; Si27 7.79 9.61 13.76; H159 6.93 8.32 17.23; Ge161 6.15 9.18 18.23; H162 5.25 8.30 19.08; H163 5.30 10.18 17.45; H164 7.13 9.94 19.12"}, "notes_on_the_results": {"doubts": ["One of the potential's lowest adsorbed complexes reacted as DFT relaxed it, by this step or another, so there may be a way with no barrier, or a deeper well before the saddle."]}, "run_times": ["relaxations with the learned potential PET-MAD and D3(BJ) (160 atoms): 34 s on 8 vCPUs (AMD EPYC).", "search for the step's paths with the learned potential PET-MAD and D3(BJ) (164 atoms): 1,032 s on 16 vCPUs (AMD EPYC).", "single points of a molecule or a capped cluster in HSE06-D3(BJ), ωB97M-V, r²SCAN+rVV10, in a triple-zeta basis, in PySCF, 7 runs (4 to 18 atoms): 14 to 237 s each on 8 vCPUs (AMD EPYC).", "CCSD(T) of a molecule or a capped cluster in a triple-zeta basis, with MP2 in a quadruple-zeta one, in PySCF, 3 runs (4 to 14 atoms): 12 to 76 s each on 8 vCPUs (AMD EPYC).", "CCSD(T) of a molecule or a capped cluster in a triple-zeta basis, with MP2 in a quadruple-zeta one, in PySCF, 4 runs (13 to 18 atoms): 214 to 1,221 s each on 16 vCPUs (AMD EPYC, Intel Xeon)."]}